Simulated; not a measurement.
{"material": "amorphous SiO₂/largely crystalline HfO₂ with an oxide layer of 50% Al and 50% W", "family": "dipole layers between amorphous silica and largely crystalline hafnia", "design": {"dopant": "Al", "codopant": "W", "share": 50}, "added_cations_1e14_per_cm2": {"Al": 3.63, "W": 3.63}, "method": "Learned potentials made this structure. NEP89 quenched the two films, and PET-MAD relaxed them, and then, with every mass set to 25 u, melted the middle of the stack at 5000 K, held it at 3200 K for 4.5 ps, cooled it to 1400 K in 9 ps and then to 100 K, and relaxed it. r²SCAN at 500 eV (PAW, Γ point, dipole correction) then relaxed it for up to 12 steps, towards 0.12 eV/Å. Atoms tagged 0 stayed where the potentials put them, and those tagged 2 moved as one body. The undoped stacks' and crystalline oxides' values were calculated beforehand in the DFT code, with the same PAW files. A threshold shift is the vacuum step of a blank, which is the same stack with a layer of HfO₂, less this stack's.", "check_against_measurements": "This method missed its check: for six elements, differences between mean shifts were 0.32 V off, where 0.25 was allowed and predicting no change gives 0.44. That supports a large change's direction, and not its size. The other quantities are unchecked. Measured with Al alone, in other stacks: +40 mV for each 10¹⁴/cm² (Suarez-Segovia et al., IEEE Electron Device Letters), and +0.12 V for 0.56 nm of its oxide (Zheng et al., IEEE Transactions on Electron Devices, 2022). No measured shift was compared for W.", "limits": "There is no silicon channel, gate metal or fixed charge, and the layer was put at the interface by hand. The potentials have no explicit long-range electrostatics. PET-MAD's energies favour large dipoles more than r²SCAN's do, so it probably exaggerates differences between layers. The slab's free faces can set its gap. The melt's height is fixed by an assumed volume for each oxide, which the added thickness mostly repeats.", "note": "This is one small glass. Its step scatters from glass to glass by 0.6 to 1.2 V, depending on the layer, so only the mean of many is a prediction. A state's shares are as the DFT code divides it among the atoms, and another division would give other shares.", "zero_of_the_shifts": "The blank only adds HfO₂ to HfO₂, which should shift nothing, yet its vacuum step lies 0.26 ± 0.05 V from that of the stack with no layer, for an unknown cause. So the zero of these shifts is unsure by about that much, and those from the blank were mostly more negative than the measured ones.", "threshold_shift_of_all_cells_V": {"mean": 0.095, "standard_error": 0.073, "cells": 124, "mean_from_the_stack_with_no_layer": 0.362}, "r2SCAN": {"vacuum_step_hafnia_less_silica_eV": -0.296, "slab_gap_eV": 2.487, "highest_filled_state_shares": {"O": 0.95, "Si": 0.0, "Hf": 0.04, "Al": 0.01, "W": 0.0}, "lowest_empty_state_shares": {"O": 0.39, "Si": 0.02, "Hf": 0.01, "Al": 0.0, "W": 0.59}, "threshold_shift_V": -1.263, "largest_force_left_eV_per_angstrom": 0.202, "dopants": {"Al": {"effective_coordination_number": 4.14, "oxygen_bond_angstrom": 1.785, "share_of_its_oxygens_on_Si": 0.24, "share_of_its_oxygens_on_Hf": 0.53}, "W": {"effective_coordination_number": 4.54, "oxygen_bond_angstrom": 1.831, "share_of_its_oxygens_on_Si": 0.37, "share_of_its_oxygens_on_Hf": 0.37}}, "Si_O_Si_bridges": 42, "oxygens_on_one_Si": 11, "O_O_bonds": 0}, "structure_from_the_learned_potentials": {"cell_angstrom": [10.5, 10.5, 30.0], "elements": "O O Si O O O O Si Si O O Si O O O Si O O Si Si Si O O Si O O O Si O O Si Si O O O O O Si Si O O O Si Si O O Si O O Si O O O O O O O O O Si O Si Si O O O O Si Si O O Si O Hf O Hf O Hf Hf O O Hf Hf O O O O Hf O O O O O O O Hf O Hf O Hf O Hf O O Hf O O Hf O O O Hf O Hf O O O O O Hf O O O Hf O O O O Hf Hf O Hf Hf Hf O O O Hf O O O O O Hf O Al O Al O O O Al W O W O Al O O O O O W O O O W O O O", "tags": "01110100010100111001001000001100110001001010111011101010000110101111011111221112112122221122211211111212211122222222111112111212122112122221122211111111111111111111111111", "positions_angstrom": [[2.293, 9.936, 7.414], [7.68, 0.686, 10.385], [5.322, 7.507, 12.456], [3.059, 5.04, 11.19], [10.026, 10.475, 7.619], [8.007, 5.477, 13.044], [7.614, 9.796, 6.31], [3.198, 8.731, 6.82], [0.568, 2.601, 8.887], [3.067, 1.608, 14.411], [9.346, 1.275, 5.522], [4.521, 0.026, 12.059], [1.461, 1.271, 8.895], [9.196, 4.045, 5.654], [5.38, 0.978, 13.002], [6.488, 5.925, 10.053], [6.226, 7.201, 13.729], [6.15, 9.936, 8.466], [1.002, 10.329, 8.313], [8.509, 4.631, 11.751], [3.392, 6.002, 7.696], [3.493, 7.612, 7.972], [1.218, 10.226, 18.946], [0.441, 7.893, 6.019], [5.853, 1.203, 6.504], [0.282, 7.858, 7.661], [1.754, 5.787, 7.762], [6.083, 5.442, 6.961], [8.009, 5.462, 10.416], [4.998, 0.2, 10.543], [0.398, 6.431, 8.471], [9.341, 2.633, 6.443], [5.668, 4.687, 10.765], [3.802, 2.909, 10.573], [2.081, 8.043, 5.747], [0.166, 2.857, 7.345], [4.703, 9.292, 6.338], [2.953, 4.053, 9.803], [6.062, 10.117, 6.849], [10.09, 9.16, 5.438], [4.637, 3.641, 13.117], [6.029, 2.026, 8.965], [2.607, 6.334, 12.226], [9.2, 10.286, 6.214], [1.032, 9.371, 9.636], [1.422, 3.828, 9.484], [2.065, 1.099, 13.276], [9.614, 5.577, 7.876], [9.341, 0.633, 12.319], [4.526, 3.975, 11.605], [9.858, 2.229, 9.963], [6.267, 6.156, 8.404], [4.065, 6.534, 12.817], [4.55, 5.86, 6.494], [2.913, 0.366, 12.107], [10.116, 6.56, 5.507], [7.469, 5.895, 6.188], [5.995, 3.833, 6.965], [8.076, 2.392, 7.423], [6.254, 0.567, 9.638], [4.753, 8.988, 12.464], [9.087, 5.544, 6.299], [8.808, 1.624, 11.118], [3.85, 4.76, 8.665], [10.323, 8.724, 11.827], [2.189, 7.658, 11.436], [5.983, 7.189, 10.967], [0.823, 8.216, 10.719], [6.465, 2.39, 7.447], [8.124, 3.035, 11.697], [0.35, 6.791, 10.013], [7.722, 6.722, 14.094], [6.668, 4.733, 20.885], [8.147, 1.019, 20.427], [4.736, 0.62, 22.552], [8.228, 1.882, 24.131], [10.012, 7.36, 20.799], [1.251, 6.274, 20.425], [2.862, 3.629, 19.288], [6.474, 3.033, 24.56], [3.128, 1.948, 20.338], [6.448, 8.577, 18.694], [9.974, 4.468, 23.029], [1.208, 4.877, 19.039], [4.735, 5.87, 22.547], [9.981, 0.592, 24.506], [1.224, 0.626, 22.548], [4.73, 7.13, 24.129], [6.789, 4.147, 16.977], [9.648, 3.749, 14.222], [9.984, 8.283, 24.558], [8.231, 8.598, 22.745], [4.733, 8.597, 22.74], [6.556, 9.988, 20.757], [6.049, 6.727, 18.045], [4.729, 1.882, 24.131], [6.259, 1.978, 20.841], [4.883, 6.001, 20.425], [8.028, 1.472, 16.622], [1.011, 9.63, 15.963], [10.233, 3.664, 17.063], [1.226, 1.883, 24.13], [1.092, 7.661, 18.925], [1.225, 3.35, 22.739], [1.227, 7.133, 24.125], [2.958, 9.958, 20.875], [2.941, 3.389, 17.243], [9.829, 3.696, 19.17], [6.484, 0.592, 24.503], [4.728, 3.344, 22.736], [2.977, 5.84, 24.491], [9.981, 9.72, 23.032], [8.224, 5.876, 22.548], [2.976, 4.463, 23.026], [8.225, 3.349, 22.741], [1.219, 5.873, 22.545], [1.115, 2.42, 18.774], [2.56, 8.959, 16.887], [0.385, 8.424, 14.461], [9.995, 8.899, 19.276], [8.307, 7.881, 19.055], [2.978, 8.28, 24.557], [2.942, 4.83, 20.953], [4.783, 0.561, 20.42], [9.888, 4.82, 20.866], [6.479, 5.84, 24.504], [6.374, 7.272, 20.609], [6.478, 8.282, 24.562], [2.754, 8.876, 18.89], [6.484, 9.716, 23.034], [8.236, 0.625, 22.55], [1.185, 1.0, 20.437], [8.259, 6.336, 20.447], [6.477, 4.467, 23.031], [5.547, 2.206, 15.562], [9.976, 3.034, 24.558], [2.978, 0.591, 24.499], [8.23, 7.13, 24.132], [2.977, 3.032, 24.556], [3.291, 7.171, 19.984], [9.993, 10.104, 20.927], [1.23, 8.6, 22.735], [9.974, 5.842, 24.501], [2.981, 9.716, 23.032], [7.89, 2.777, 19.081], [7.386, 5.834, 17.261], [1.536, 3.71, 15.039], [6.317, 3.37, 19.789], [1.293, 2.47, 12.66], [9.975, 9.231, 17.132], [8.525, 8.079, 13.56], [8.453, 10.196, 16.858], [0.583, 4.024, 13.362], [0.954, 0.14, 13.921], [1.289, 2.884, 16.668], [8.511, 5.338, 18.637], [4.683, 2.136, 14.056], [1.026, 1.169, 16.34], [10.162, 4.605, 11.814], [4.831, 4.266, 19.255], [6.96, 9.331, 16.992], [9.026, 10.242, 14.993], [9.719, 9.504, 13.499], [8.55, 0.012, 18.769], [1.554, 5.691, 13.254], [7.891, 6.345, 15.638], [6.566, 2.388, 17.008], [9.92, 2.119, 20.563], [5.541, 1.833, 18.384], [4.662, 9.65, 18.909]]}, "structure_after_r2SCAN": {"cell_angstrom": [10.5, 10.5, 30.0], "elements": "O O Si O O O O Si Si O O Si O O O Si O O Si Si Si O O Si O O O Si O O Si Si O O O O O Si Si O O O Si Si O O Si O O Si O O O O O O O O O Si O Si Si O O O O Si Si O O Si O Hf O Hf O Hf Hf O O Hf Hf O O O O Hf O O O O O O O Hf O Hf O Hf O Hf O O Hf O O Hf O O O Hf O Hf O O O O O Hf O O O Hf O O O O Hf Hf O Hf Hf Hf O O O Hf O O O O O Hf O Al O Al O O O Al W O W O Al O O O O O W O O O W O O O", "tags": "01110100010100111001001000001100110001001010111011101010000110101111011111221112112122221122211211111212211122222222111112111212122112122221122211111111111111111111111111", "positions_angstrom": [[2.293, 9.936, 7.414], [7.739, 0.744, 10.355], [5.427, 7.534, 12.438], [3.145, 5.023, 11.182], [10.026, 10.475, 7.619], [8.298, 5.601, 13.047], [7.614, 9.796, 6.31], [3.198, 8.731, 6.82], [0.568, 2.601, 8.887], [3.289, 1.752, 14.387], [9.346, 1.275, 5.522], [4.697, 0.056, 12.126], [1.461, 1.271, 8.895], [9.196, 4.045, 5.654], [5.575, 1.006, 13.052], [6.55, 5.958, 10.039], [6.389, 7.184, 13.649], [6.15, 9.936, 8.466], [1.002, 10.329, 8.313], [8.639, 4.703, 11.728], [3.392, 6.002, 7.696], [3.493, 7.612, 7.972], [1.638, 10.886, 18.71], [0.441, 7.893, 6.019], [5.853, 1.203, 6.504], [0.282, 7.858, 7.661], [1.754, 5.787, 7.762], [6.083, 5.442, 6.961], [8.074, 5.523, 10.411], [5.122, 0.185, 10.595], [0.398, 6.431, 8.471], [9.341, 2.633, 6.443], [5.74, 4.705, 10.695], [3.884, 2.904, 10.546], [2.081, 8.043, 5.747], [0.166, 2.857, 7.345], [4.703, 9.292, 6.338], [2.986, 4.025, 9.807], [6.062, 10.117, 6.849], [10.09, 9.16, 5.438], [4.826, 3.688, 13.051], [6.029, 2.026, 8.965], [2.731, 6.418, 12.103], [9.2, 10.286, 6.214], [1.027, 9.381, 9.607], [1.464, 3.805, 9.474], [2.292, 1.302, 13.214], [9.614, 5.577, 7.876], [9.489, 0.703, 12.197], [4.621, 3.986, 11.55], [9.844, 2.306, 9.918], [6.267, 6.156, 8.404], [4.158, 6.573, 12.778], [4.55, 5.86, 6.494], [3.103, 0.428, 12.134], [10.116, 6.56, 5.507], [7.469, 5.895, 6.188], [5.995, 3.833, 6.965], [8.076, 2.392, 7.423], [6.309, 0.574, 9.632], [4.89, 9.02, 12.538], [9.087, 5.544, 6.299], [8.844, 1.704, 11.094], [3.85, 4.76, 8.665], [10.682, 8.77, 11.936], [2.441, 7.665, 11.14], [6.04, 7.229, 10.929], [0.963, 8.221, 10.689], [6.465, 2.39, 7.447], [8.184, 3.116, 11.702], [0.361, 6.826, 10.01], [7.934, 6.911, 13.999], [7.132, 5.44, 20.655], [8.573, 1.701, 20.225], [5.191, 1.362, 22.326], [8.683, 2.624, 23.905], [10.467, 8.045, 20.592], [1.726, 6.949, 20.194], [3.319, 4.32, 19.045], [6.929, 3.775, 24.334], [3.561, 2.654, 20.104], [6.957, 9.331, 18.691], [10.43, 5.21, 22.802], [1.644, 5.545, 18.799], [5.191, 6.612, 22.32], [10.436, 1.333, 24.279], [1.68, 1.367, 22.321], [5.185, 7.871, 23.902], [7.058, 4.687, 16.842], [9.931, 3.689, 14.13], [10.439, 9.025, 24.332], [8.687, 9.34, 22.519], [5.188, 9.339, 22.513], [6.978, 10.687, 20.57], [6.399, 7.29, 18.141], [5.184, 2.624, 23.905], [6.717, 2.678, 20.663], [5.397, 6.735, 20.098], [8.39, 1.995, 16.46], [1.386, 10.181, 15.862], [10.646, 4.296, 16.845], [1.681, 2.625, 23.904], [1.533, 8.336, 18.707], [1.68, 4.091, 22.512], [1.683, 7.875, 23.899], [3.37, 10.69, 20.642], [3.339, 3.98, 16.995], [10.263, 4.374, 18.949], [6.94, 1.334, 24.276], [5.183, 4.086, 22.51], [3.433, 6.582, 24.264], [10.436, 10.462, 22.805], [8.679, 6.617, 22.322], [3.432, 5.205, 22.8], [8.681, 4.09, 22.514], [1.675, 6.615, 22.319], [1.559, 3.081, 18.553], [3.004, 9.569, 16.683], [0.509, 8.78, 14.595], [10.418, 9.534, 19.088], [8.778, 8.427, 18.785], [3.434, 9.022, 24.33], [3.392, 5.536, 20.696], [5.2, 1.289, 20.203], [10.346, 5.505, 20.636], [6.934, 6.582, 24.278], [6.875, 8.002, 20.518], [6.934, 9.024, 24.335], [3.21, 9.549, 18.681], [6.939, 10.457, 22.808], [8.691, 1.367, 22.323], [1.633, 1.668, 20.204], [8.718, 6.996, 20.249], [6.932, 5.209, 22.804], [5.859, 2.589, 15.473], [10.431, 3.776, 24.332], [3.434, 1.333, 24.272], [8.685, 7.872, 23.906], [3.432, 3.774, 24.33], [3.735, 7.865, 19.773], [10.426, 10.81, 20.689], [1.686, 9.342, 22.508], [10.43, 6.583, 24.274], [3.437, 10.458, 22.805], [8.299, 3.379, 18.844], [7.656, 6.383, 17.203], [1.894, 4.121, 14.779], [6.79, 4.059, 19.611], [1.62, 2.658, 12.507], [10.307, 9.92, 16.983], [8.658, 8.276, 13.406], [8.707, 10.699, 16.648], [0.781, 4.144, 13.221], [1.098, 0.45, 13.854], [1.668, 3.432, 16.505], [8.878, 5.904, 18.454], [4.929, 2.244, 14.052], [1.309, 1.724, 16.212], [10.279, 4.617, 11.681], [5.29, 4.877, 19.052], [7.236, 9.826, 16.843], [9.054, 10.546, 14.802], [9.883, 9.674, 13.478], [8.744, 0.498, 18.627], [1.527, 5.944, 13.031], [8.167, 6.753, 15.564], [6.926, 2.913, 16.866], [10.346, 2.794, 20.298], [5.932, 2.356, 18.256], [5.108, 10.305, 18.762]]}, "run_times": ["melt and quench of 2 cells with the learned potential PET-MAD, 64 runs (170 atoms): 2,884 to 5,459 s each on 4 vCPUs (AMD EPYC).", "r²SCAN relaxation, 127 runs (170 atoms): 126 to 1,342 s each on 16 vCPUs (AMD EPYC, Intel Xeon).", "HSE06 single point, 4 runs (170 atoms): 478 to 1,537 s each on 16 vCPUs (AMD EPYC, Intel Xeon)."]}